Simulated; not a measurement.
{"formula": "Ti4WRu5", "space_group": "P4/mmm", "property": "Bader charges", "method": {"name": "r²SCAN, with Bader's analysis of the density", "program": "our DFT code", "known_error": "In our tests on over 100 crystals, our DFT code's and VASP's mean charges of an element differed by 0.01 e in the median, and by about 0.3 e at most, in perchlorates, where our DFT code's match a calculation with all the electrons."}, "notes": ["Sites are numbered by element in the order of the structure's list, and are given only where an element's atoms differ by 0.05 e or more.", "A Bader charge is not an oxidation state: in a salt it's usually smaller, and in an alloy it also counts how the atoms share the space.", "Our own script averages the atoms' charges, and gives any maximum of the density on a bond between two like atoms of a non-metal or metalloid to those atoms.", "Electrons between the atoms, as in an electride, count as an atom's unless the density has a maximum there.", "The values leave out spin–orbit coupling."], "structure": {"cell": {"a": 3.043, "c": 15.599}, "sites": [["Ti", "2g", 0, 0, 0.205], ["Ti", "2g", 0, 0, 0.4019], ["W", "1a", 0, 0, 0], ["Ru", "1d", 0.5, 0.5, 0.5], ["Ru", "2h", 0.5, 0.5, 0.1077], ["Ru", "2h", 0.5, 0.5, 0.3023]], "relaxed_in": "r²SCAN", "starting_structure": "a calculated one from the Alexandria database"}, "values": {"mean_charges_e": {"Ti": 1.45, "W": 0.6, "Ru": -1.28}, "charges_of_unlike_sites_e": {"Ru1": -1.46, "Ru2": -1.05, "Ru3": -1.42}, "mean_basin_volumes_Å3": {"Ti": 9.0, "W": 15.1, "Ru": 18.7}}, "ground_state": {"method": "r²SCAN", "program": "our DFT code", "energy_above_hull_meV_per_atom": 63, "magnetic_order": "none"}, "run_times": {"this_property": ["Our DFT code, r²SCAN single point with Bader charges (10 atoms, 576 k-points): 43 s on 4 vCPUs (Intel Xeon)."]}}